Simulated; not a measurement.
{"formula": "Sr2HgBiP", "space_group": "P2_1/m", "property": "band gap", "method": {"name": "HSE06, without phonons or spin–orbit coupling, but for the values that name the coupling", "program": "dft", "known_error": "In our tests on 27 semiconductors to which it gave under 1 eV, HSE06 missed the measured gap by 0.2 eV on average."}, "notes": ["The change that spin–orbit coupling makes to the gap is from HSE06 made self-consistent with it.", "In our tests on 16 gaps under 4 eV, HSE06 with the coupling was 0.2 eV narrower than measured on average, and it can be 1 eV narrower in an ionic crystal."], "caution": "Some of these results are doubtful; see the notes after them.", "values": {"band_gap_eV": 0.2, "gap_type": "direct", "valence_top_at": "Γ", "conduction_bottom_at": "Γ", "least_direct_gap_eV": 0.2, "band_gap_with_spin_orbit_eV": 0.13, "least_direct_gap_with_spin_orbit_eV": 0.13}, "structure": {"cell": {"a": 7.881, "b": 4.576, "c": 9.318, "beta": 106.24}, "sites": [["Sr", "2e", 0.1892, 0.25, 0.3948], ["Sr", "2e", 0.2196, 0.25, 0.9758], ["Hg", "2e", 0.5156, 0.25, 0.7376], ["Bi", "2e", 0.7154, 0.25, 0.3005], ["P", "2e", 0.8398, 0.25, 0.8223]], "relaxed_in": "r²SCAN+rVV10", "starting_structure": "a calculated one from the Alexandria database"}, "ground_state": {"method": "r²SCAN+rVV10", "program": "dft", "energy_above_hull_meV_per_atom": 16, "band_gap_eV": 0.0, "band_gap_with_spin_orbit_eV": 0.0, "magnetic_order": "none"}, "notes_on_the_results": {"notes": ["In so narrow a gap the coupling may have inverted the bands, which this calculation doesn't check.", "The remaining notes are on the crystal's structure and ground state.", "The ground state's bands, in r²SCAN+rVV10, touch or overlap only slightly, and that functional can close a real gap."]}, "run_times": {"this_property": ["HSE06 single point with band energies, 9 runs (10 atoms): from 8 s (12 k-points, bands at 5 k-points) to 76 s (50 k-points, bands at 5 k-points) on 16 vCPUs, summing to 5.0 min.", "HSE06+SOC single point (10 atoms, 30 k-points): 3.2 min on 16 vCPUs (Intel Xeon).", "HSE06+SOC single point with band energies, 2 runs (10 atoms, 30 k-points, bands at 7 k-points): 2.4 to 3.2 min each on 32 vCPUs (Intel Xeon).", "Together these used 5.2 vCPU-hours."]}}